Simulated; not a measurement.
{"formula": "Cd3(BO3)(PO4)", "space_group": "Pna2_1", "property": "spin–orbit splittings at the band edges", "method": {"name": "r²SCAN with spin–orbit coupling", "program": "dft", "known_error": "In our tests on 11 semiconductors with no atom heavier than tellurium, r²SCAN's split-off energies were typically 5% under the measured ones (in Carrier and Wei, arXiv:cond-mat/0403409), while its gaps are usually too narrow, and its spin splittings have had only one test against measurement (Sakano et al., arXiv:1205.3005)."}, "notes": ["The bands, and so the gap, were made self-consistent with spin–orbit coupling, with no atom moved.", "Coordinates of k are in the reciprocal axes of the conventional cell.", "The remaining notes are on the crystal's structure and ground state.", "The gap in r²SCAN is typically 20 to 30% too narrow, by our tests."], "values": {"r²SCAN_gap_without_the_coupling_eV": 2.77, "r²SCAN_gap_with_the_coupling_eV": 2.77, "valence_top_at": "near k = (0, 0.25, 0.38)", "conduction_bottom_at": "Γ", "valence_spin_splitting_meV": 4, "conduction_spin_splitting_meV": 0, "conduction_spin_splitting_coefficient_α_eV_Å": "under 0.05"}, "structure": {"cell": {"a": 13.264, "b": 8.858, "c": 5.094}, "sites": [["Cd", "4a", 0.0979, 0.0896, 0], ["Cd", "4a", 0.138, 0.5961, 0.483], ["Cd", "4a", 0.2464, 0.2607, 0.4868], ["B", "4a", 0.2281, 0.9299, 0.4843], ["P", "4a", 0.004, 0.7301, 0.0086], ["O", "4a", 0.0041, 0.1121, 0.3824], ["O", "4a", 0.0102, 0.7455, 0.3118], ["O", "4a", 0.0901, 0.3609, 0.4279], ["O", "4a", 0.099, 0.6456, 0.9172], ["O", "4a", 0.2188, 0.0388, 0.677], ["O", "4a", 0.2201, 0.9672, 0.2215], ["O", "4a", 0.2489, 0.7818, 0.5486]], "relaxed_in": "r²SCAN", "starting_structure": "a calculated one from the Materials Project"}, "ground_state": {"method": "r²SCAN", "program": "dft", "energy_above_hull_meV_per_atom": 0, "magnetic_order": "none"}, "notes_on_the_results": {"notes": ["Without the coupling, neither edge is a threefold level that lies clear of the other bands, so no split-off energy is given.", "Spins at the valence edge: the band's two branches lie 3.6 meV apart. The edge is a valley away from the k-points at which time reversal makes them meet, so it has no linear coefficient.", "Spins at the conduction edge: the band's two branches lie within 1 meV of each other. Near Γ they have no splitting that is linear in k, or one with a coefficient under 0.05 eV Å."]}, "run_times": {"this_property": ["r²SCAN+SOC single point with band energies (48 atoms, 16 k-points, with a search for the band edges over many further k-points): 5.4 min on 16 vCPUs (AMD EPYC)."]}}